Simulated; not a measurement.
{"formula": "CsAs2Se3", "space_group": "Pnma", "property": "point defect", "of": {"defect": "Br on Se's site", "site": ["Se", "4c", 0.0945, 0.25, 0.5936]}, "method": {"name": "r²SCAN+rVV10 supercell at one k-point, searched from several starting structures in PBEsol, corrected for its size, and set against HSE06's band edges", "program": "VASP 6.6.1, with our DFT code for the band edges and the permittivity, and pydefect 0.10.1 for the correction"}, "notes": ["Charges from +1 to −1 were calculated, in a supercell of 96 atoms whose images lie 14.9 Å apart. There, at one mean-value k-point, away from Γ, VASP relaxed twelve defect structures with PBEsol, and then, with r²SCAN+rVV10, the best at each charge that the defect held. A relaxation stops, often at its first step in the second functional, once it is predicted to gain under 4 meV more in the first or 8 meV in the second, and that gain is counted. One that runs out of steps may have up to 50 meV left. The size correction (after Kumagai and Oba) uses a static permittivity of 10.2 to 16.5 by axis. Of three sites it is on the one that is lowest at a charge of +1, by 0.08 and 0.20 eV in PBEsol. Its other charges were started only there, and on another site its levels may differ. Of the four sites that Se has, only three were calculated.", "The remaining notes are on the crystal's structure and ground state.", "The gap in r²SCAN+rVV10 is typically 20 to 30% too narrow, by our tests."], "caution": "Some of these results are doubtful; see the notes after them.", "values": {"host_band_gap_eV": 2.08, "stable_charges": [1, 0, -1], "transition_levels": [{"charges": "+1/0", "above_valence_band_eV": 1.16, "below_conduction_band_eV": 0.92}, {"charges": "0/-1", "above_valence_band_eV": 1.31, "below_conduction_band_eV": 0.77}], "formation_energy_with_fermi_level_at_valence_band_top_eV": {"+1": -0.06, "0": 1.1, "-1": 2.4}, "formation_energy_with_fermi_level_in_mid_gap_eV": 0.98, "growth_for_these_energies": {"favours_the_defect": "most", "chemical_potentials_from_elements_at_0_K_eV": {"Br": -1.42, "Se": -0.23}, "in_equilibrium_with": ["elemental As", "solid As₂Se₃ from the Materials Project", "solid CsBr from the Materials Project"]}, "unpaired_electrons": {"+1": 0, "0": 1, "-1": 0}, "capture_of_a_carrier": {"charge_before": 0, "captures": "hole", "zero_phonon_line_eV": 1.16, "relaxation_energy_eV": 0.43, "mean_phonon_energy_meV": 13, "huang_rhys_factor": 34.2, "classical_barrier_to_nonradiative_capture_eV": 0.31, "emission_peak_if_radiative_eV": 0.73, "emission_width_at_300_K_eV": 0.35}}, "structure": {"cell": {"a": 14.734, "b": 7.474, "c": 13.357}, "sites": [["Cs", "4c", 0.0808, 0.25, 0.0964], ["Cs", "4c", 0.4061, 0.25, 0.0886], ["As", "4c", 0.2896, 0.25, 0.434], ["As", "4c", 0.4852, 0.25, 0.7785], ["As", "8d", 0.2439, 0.5812, 0.2275], ["Se", "4c", 0.0945, 0.25, 0.5936], ["Se", "4c", 0.3918, 0.25, 0.57], ["Se", "8d", 0.1151, 0.5117, 0.3372], ["Se", "8d", 0.1396, 0.0085, 0.8545]], "relaxed_in": "r²SCAN+rVV10", "starting_structure": "a calculated one from the Materials Project"}, "ground_state": {"method": "r²SCAN+rVV10", "program": "our DFT code", "energy_above_hull_meV_per_atom": 0, "magnetic_order": "none"}, "notes_on_the_results": {"notes": ["Aligned by the mean electrostatic potential, HSE06's valence-band top lies 0.19 eV below r²SCAN+rVV10's, and its conduction-band bottom 0.23 eV above r²SCAN+rVV10's, whose gap is 1.67 eV with the supercell's settings. Unless it is said below, a deep level stays put while those edges move, so its depth changes by that edge's shift.", "At a charge of +1, it has 1 As at 2.57 Å, where Se had 1 As at 2.35 Å. At a charge of 0, with one unpaired electron and 61% of the atoms' spin on two As, it has 4 As at 3.06 to 3.36 Å and 3 Cs at 3.61 to 3.70 Å, where Se had 3 As at 2.35 to 3.23 Å and 3 Cs at 3.69 to 3.74 Å, and lies 0.3 Å off the site. At a charge of −1, it has 4 As at 3.20 to 3.27 Å, 3 Cs at 3.62 to 3.70 Å and 2 Se at 3.70 Å, where Se had 3 As at 2.35 to 3.23 Å and 3 Cs at 3.69 to 3.74 Å, and lies 0.4 Å off the site.", "At a charge of 0 the defect can capture a hole from the valence-band top, which frees 1.16 eV. The atoms then move, by 6.4 amu^½ Å in mass-weighted distance, and give 0.43 eV to phonons, so the emission peaks at 0.73 eV. By the forces that set off that motion, the phonons' mean energy is 13 meV, and so the Huang–Rhys factor is 34. That makes the band 0.17 eV wide at half its height in the cold, and 0.35 eV at 300 K. The two states' parabolas cross 0.31 eV up, which is the classical barrier to capture without light. Any error in HSE06's gap passes into these energies. Stiff modes rule the phonons' mean energy, so the Huang–Rhys factor is a lower bound. In our tests in GaN, this method's emission peaks were 0.15 to 0.9 eV too low.", "Br₂ is taken as no richer than at 1000 K and 1 bar, and all else is at 0 K. With the Fermi level less than 0.06 eV above the valence-band top its energy is below zero, so it would form until it had pushed the Fermi level back.", "The charge 0 is stable by only 0.08 eV, which is within this method's error, so it may not be stable at all. Only the nearest neighbours are listed, so longer bonds may be left out."], "on_the_method": {"known_error": "Twenty donors' levels were 0.15 eV from measured ones on average, but the seven deeper than 0.1 eV were 0.4 off and the worst 1.4; formation energies were 0.5 eV off for Schottky and Frenkel pairs, nearly all in halides, and a like calculation of neutral oxygen vacancies was 0.8 eV off."}}, "run_times": {"this_property": ["Our DFT code, r²SCAN single point, 2 runs (48 atoms): 22 s (12 k-points) and 33 s (45 k-points) on 16 vCPUs (AMD EPYC).", "Our DFT code, r²SCAN single point with band energies, 3 runs (48 atoms): from 36 s (16 k-points, bands at 4 k-points) to 1.9 min (12 k-points, bands at 57 k-points) on 16 vCPUs (AMD EPYC), summing to 4.0 min.", "Our DFT code, HSE06 single point with band energies (48 atoms, 4 k-points, bands at 3 k-points): 1.9 h on 32 vCPUs (AMD EPYC).", "Our DFT code, r²SCAN DFPT Γ-point phonons, permittivity and Born charges with their ground state (48 atoms, 12 k-points, further k-points of its own for the field's response): 8.6 min on 16 vCPUs (AMD EPYC).", "pydefect, finite-size charge corrections, 13 runs: 2 to 3 s each on 4 vCPUs, summing to 28 s.", "Its runs, timed or not, include those on the perfect crystal, and any on an element, but not those behind its hull of competing phases."]}}